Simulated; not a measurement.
{"formula": "C8H8Cl4N4Pt", "space_group": "Cmce", "property": "effective masses", "method": {"name": "r²SCAN+rVV10 without spin–orbit coupling or phonons, as the bare bands' conductivity masses, averaged over each edge's carriers at 300 K", "program": "The DFT code and BoltzTraP2 26.3.1"}, "notes": ["A carrier's mass is the harmonic mean over directions.", "The distance to the next band is the least at one k-point, among the states within 0.1 eV of the edge.", "Spin–orbit coupling on its heavy atoms can change the masses markedly.", "Values are capped at 50 mₑ. A heavier mass is only rough, and the interpolation's noise can make it far too light.", "Coordinates of k are in the reciprocal axes of the conventional cell.", "The remaining notes are on the crystal's structure and ground state.", "In a crystal of molecules, the gap in r²SCAN+rVV10 was typically 35 to 45% narrower than by G₀W₀ in our tests."], "caution": "Some of these results are doubtful; see the notes after them.", "values": {"electron_mass_mₑ": 4.2, "electron_masses_by_direction_mₑ": {"along a": 1.4, "along b": "over 50", "along c": "over 50"}, "electron_density_of_states_mass_mₑ": 11, "effective_density_of_conduction_states_at_300_K_per_cm3": 9.2e+20, "conduction_bottom_at": "near k = (0.46, 0.06, 0.06)", "distance_to_the_next_conduction_band_eV": 0.0, "hole_mass_mₑ": 4.9, "hole_masses_by_direction_mₑ": {"along b": 3.5, "along a": 5.0, "along c": 7.9}, "hole_density_of_states_mass_mₑ": 11, "effective_density_of_valence_states_at_300_K_per_cm3": 8.6e+20, "valence_top_at": "near k = (0.33, 0, 0.33)", "distance_to_the_next_valence_band_eV": 0.0}, "structure": {"cell": {"a": 7.085, "b": 14.364, "c": 11.893}, "sites": [["Pt", "4a", 0, 0, 0], ["C", "8f", 0, 0.0508, 0.7614], ["C", "8f", 0, 0.1085, 0.6679], ["C", "8f", 0, 0.1806, 0.8763], ["C", "8f", 0, 0.2358, 0.7803], ["N", "8f", 0, 0.0877, 0.8647], ["N", "8f", 0, 0.2009, 0.6767], ["H", "8f", 0, 0.0239, 0.2459], ["H", "8f", 0, 0.0781, 0.5846], ["H", "8f", 0, 0.189, 0.2884], ["H", "8f", 0, 0.2092, 0.9606], ["Cl", "16g", 0.2326, 0.091, 0.084]], "relaxed_in": "r²SCAN+rVV10", "starting_structure": "a measured one from the Crystallography Open Database"}, "ground_state": {"method": "r²SCAN+rVV10", "program": "dft", "energy_above_hull_meV_per_atom": 268, "magnetic_order": "none"}, "notes_on_the_results": {"notes": ["Electrons, whose edge lies at a point near k = (0.46, 0.06, 0.06): 1.44 mₑ along a, 66 along b and 120 along c, with a harmonic mean of 4.18. Their density-of-states mass, with all bands and valleys, is 11.0 mₑ. At the edge's own wavevector, the next band lies 0.03 eV higher. Among the states within 0.1 eV of the edge, that vertical distance falls to zero.", "HSE06 puts the valence top near k = (0.44, 0.05, 0.04), so the holes' masses may differ from these."], "on_the_method": {"known_error": "We have no test on crystals of molecules or on bands as narrow as its electrons' and holes', whose masses depend strongly on the functional, and whose real carriers often hop as small polarons."}}, "run_times": {"this_property": ["r²SCAN+rVV10 single point with band energies, 6 runs (50 atoms, 16 k-points): from 11 s (bands at 2 k-points) to 84 s (bands at 320 k-points) on 16 vCPUs, summing to 3.8 min.", "BoltzTraP2, band interpolation and Boltzmann transport (50 atoms, 14 bands, 168 irreducible k-points): 4 s on 4 vCPUs (AMD EPYC).", "Together these used 61 vCPU-minutes."]}}